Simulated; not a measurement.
{"formula": "CsNaPuBr6", "space_group": "P-31c", "property": "effective masses", "method": {"name": "r²SCAN+rVV10 without spin–orbit coupling or phonons, as the bare bands' conductivity masses, averaged over each edge's carriers at 300 K", "program": "The DFT code and BoltzTraP2 26.3.1"}, "notes": ["A carrier's mass is the harmonic mean over directions.", "The distance to the next band is the least at one k-point, among the states within 0.1 eV of the edge.", "The masses are averaged over magnetic domains.", "A density-of-states mass is that of one band with both spins which would hold as many carriers.", "The moments are held in their order, which a real crystal may have lost at 300 K. Another order, even of nearly the same energy, can halve or double a heavy mass.", "Values are capped at 50 mₑ. A heavier mass is only rough, and the interpolation's noise can make it far too light.", "In reality an actinide's 5f bands are much changed by spin–orbit coupling and by correlation, which are left out, so the figures for any edge that is made of them are only a rough guide.", "The remaining notes are on the crystal's structure and ground state.", "A partly filled 5f shell has several states in r²SCAN, and a calculation can end in one that is up to 0.1 eV per atom above the lowest, with another gap and another ranking of the magnetic orders.", "r²SCAN puts the filled 5f levels of plutonium too high and the empty ones too low, so the real gap may be much wider than r²SCAN's, as it was by 1.5 to 2 eV in our tests of three dioxides.", "r²SCAN+rVV10 can choose the wrong magnetic order, or give one to a crystal that really has none."], "caution": "Some of these results are doubtful; see the notes after them.", "values": {"electron_mass_mₑ": 36, "electron_masses_by_direction_mₑ": {"in the ab plane": 24, "along c": "over 50"}, "electron_density_of_states_mass_mₑ": 12, "effective_density_of_conduction_states_at_300_K_per_cm3": 1e+21, "conduction_bottom_at": "M", "distance_to_the_next_conduction_band_of_its_spin_eV": 0.0, "distance_to_the_conduction_bottom_of_the_other_spin_eV": 1.13, "hole_mass_mₑ": 5.6, "hole_masses_by_direction_mₑ": {"in the ab plane": 3.8, "along c": "over 50"}, "hole_density_of_states_mass_mₑ": 3.9, "effective_density_of_valence_states_at_300_K_per_cm3": 1.9e+20, "valence_top_at": "Γ", "distance_to_the_next_valence_band_of_its_spin_eV": 0.0, "distance_to_the_valence_top_of_the_other_spin_eV": 0.41}, "structure": {"cell": {"a": 7.386, "c": 15.588}, "sites": [["Cs", "2b", 0, 0, 0], ["Na", "2c", "1/3", "2/3", 0.25], ["Pu", "2d", "2/3", "1/3", 0.25], ["Br", "12i", 0.0163, 0.3755, 0.6474]], "relaxed_in": "r²SCAN+rVV10", "starting_structure": "a calculated one from the Alexandria database"}, "ground_state": {"method": "r²SCAN+rVV10", "program": "dft", "energy_above_hull_meV_per_atom": 53, "magnetic_order": "ferromagnetic", "kind_of_order_is_decided_in_this_method": false}, "notes_on_the_results": {"notes": ["Electrons, whose edge lies at M: 24.5 mₑ in the ab plane and 370 along c, with a harmonic mean of 35.6. Their density-of-states mass, that of one band with both spins which would hold as many carriers as all their valleys do, is 11.9 mₑ. At the edge's own wavevector, the next band of its spin lies 0.01 eV higher. Among the states within 0.1 eV of the edge, that vertical distance falls to zero. The other spin's edge lies about 1.13 eV higher.", "Holes, whose edge lies at Γ: 3.84 mₑ in the ab plane and 83 along c, with a harmonic mean of 5.63. Their density-of-states mass, that of one band with both spins which would hold as many carriers as all their valleys do, is 3.87 mₑ. At the edge's own wavevector, the next band of its spin lies 0.02 eV lower. Among the states within 0.1 eV of the edge, that vertical distance falls to zero. The other spin's edge lies about 0.41 eV lower.", "HSE06 puts a band edge in another valley, so the masses may differ from these.", "The gap of these bands, 1.02 eV, is well under HSE06's, 2.30, so their edges may be other states than the real ones, or have other shapes.", "The remaining notes are on the crystal's structure and ground state.", "The ground state's moments on plutonium are the spins alone, without the orbital moments that spin–orbit coupling brings. The real moments on plutonium, and their order, may be quite different, or they may vanish.", "The magnetic order is undecided, since the lowest states are too close to rank with confidence.", "A distortion to a lower symmetry strains the crystal by up to 1.7% and shifts atoms by up to 0.06 Å, which is averaged out in the structure that is given."], "on_the_method": {"known_error": "We have no test on magnets or on bands as narrow as its electrons' and holes', whose masses depend strongly on the functional, and whose real carriers often hop as small polarons."}}, "run_times": {"this_property": ["r²SCAN+rVV10 single point with band energies, 6 runs (18 atoms, 60 k-points, spin-polarised): from 2.1 min (bands at 50 k-points) to 26 min (bands at 320 k-points) on 16 vCPUs, summing to 51 min.", "BoltzTraP2, band interpolation and Boltzmann transport (18 atoms, 23 bands, 191 irreducible k-points): 6 s on 4 vCPUs (AMD EPYC).", "Together these used 14 vCPU-hours."]}}